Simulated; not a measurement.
{"formula": "VNi6Al3", "space_group": "P2_1/m", "property": "altermagnetism and spin splitting", "method": {"name": "r²SCAN", "program": "dft", "known_error": "Its classing of a given order agreed with a second analysis for all 137 antiferromagnets in our tests, so it is as sure as the calculated order and structure."}, "notes": ["The remaining notes are on the crystal's structure and ground state.", "r²SCAN can give a metal moments that are too large, or that the real one lacks, and can choose the wrong order."], "caution": "The crystal's structure or ground state is in some doubt; see the notes after the results.", "values": {"is_altermagnet": false, "largest_spin_moment_within_a_sphere_μB": 0.93}, "structure": {"cell": {"a": 7.538, "b": 3.746, "c": 8.166, "beta": 96.06}, "sites": [["V", "2e", 0.0545, 0.25, 0.3938], ["Ni", "2e", 0.1543, 0.25, 0.7085], ["Ni", "2e", 0.3608, 0.25, 0.3089], ["Ni", "2e", 0.5456, 0.25, 0.8976], ["Ni", "2e", 0.7452, 0.25, 0.4905], ["Ni", "2e", 0.8491, 0.25, 0.7885], ["Ni", "2e", 0.9442, 0.25, 0.096], ["Al", "2e", 0.2443, 0.25, 0.0209], ["Al", "2e", 0.4497, 0.25, 0.603], ["Al", "2e", 0.6527, 0.25, 0.1925]], "relaxed_in": "r²SCAN", "starting_structure": "a calculated one from the Alexandria database"}, "ground_state": {"method": "r²SCAN", "program": "dft", "energy_above_hull_meV_per_atom": 52, "magnetic_order": "antiferromagnetic", "kind_of_order_is_decided_in_this_method": false}, "notes_on_the_results": {"notes": ["In the calculated order, spins are parallel out to 5.96 Å, and opposed in all of the V–V pairs at 6.67 Å and in all at 7.01 Å. The real crystal's pattern can be another.", "It isn't an altermagnet, since a translation takes one spin's atoms to the other's, which makes the two spins' bands the same at every k-point. None of the orders that were searched is one.", "The remaining notes are on the crystal's structure and ground state.", "The magnetic order is undecided, since the lowest states are too close to rank with confidence."]}}